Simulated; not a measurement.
{"material": "amorphous Ge₃₆Sb₂₈Te₃₆", "family": "selector and phase-change alloys", "design": {"base": "Ge", "second": "Te", "second_percent": 36, "third": "Sb", "third_percent": 28, "fourth": null, "fourth_percent": 0}, "nominal_atomic_percent": {"Ge": 36.0, "Sb": 28.0, "Te": 36.0}, "method": "One cell of this glass, which learned potentials quenched from the melt and DFT then relaxed. One cell's values scatter about the glass's. The melts were cooled under a load, which was chosen to bring six trial glasses near their measured densities. So fast a quench leaves more disorder than a real glass has, and the composition may really crystallise or unmix. The cells were relaxed in r²SCAN+rVV10 at one k-point, without spin, first by VASP and then more tightly by our DFT code, which moved this cell's atoms by up to 0.06 Å. The density, the neighbours, the spectrum and HSE06's levels are our DFT code's, of the cells as it left them. The moduli, the formation energy and any dielectric constant are VASP's, of the cells as VASP had left them. A cell counts as relaxed if no force is over 0.15 eV/Å. A learned potential proposes how the ions follow a strain or a field, and directions in which it slides are pinned. That can leave one cell's modulus a fifth too high. The moduli are Voigt's averages, an upper bound. Neighbours are counted within 0.4 Å of the sum of their covalent radii but not across four-membered rings, and their means are over the atoms. The mean bond length averages each kind of bond's median. The formation energy is from the elements' crystals and molecules, whose runs had their own cutoff and k-meshes, with no correction. The electrons' responses are plain r²SCAN's. The spectrum is our DFT code's, of independent electrons on a 2×2×2 mesh, with the empty bands raised by HSE06's shift. Tauc's line is fitted where α is 100,000 to 400,000 per cm. The index is at 1550 nm, from that spectrum alone. The index leaves out the defects' absorption, below the Tauc gap or under 0.25 eV in r²SCAN. A nearly gapless cell's index can be a fifth from the others'. In plain r²SCAN this cell's gap is 0.29 eV at Γ, but 0.05 eV on the spectrum's mesh, so a gap at Γ overstates its band gap.", "check_against_measurements": {"summary": "Against measurements on chalcogenide films and glasses, this method's mean error, and its root-mean-square error in a change, were: density 3% low and 4% (32 cases, and 1 with no value); Young's modulus 14% low and 20% (32 cases); index 7% high and 11% (18 cases); dielectric constant κ 4% high and 24% (8 cases, and 2 with no value); Tauc gap 22% low and 29% (27 cases). Over amorphous materials of all sorts, they were 1% high and 2% for 50 bond lengths, and 1% high and 13% for 53 coordination numbers. Between like materials the Tauc gap did no better than predicting no change. There were too few cases to judge dielectric constant κ. No formation energy or thermal conductivity was compared. The check didn't have our DFT code's relaxation, spectra and levels, so the errors with those are untested.", "properties": {"density": {"bar": "met", "least_change_taken_as_resolved": "10%"}, "Young's modulus": {"bar": "missed, with an error in a change of 20%, against a bar of 13% and 44% for predicting no change", "least_change_taken_as_resolved": "22%"}, "refractive index": {"bar": "missed, with an error in a change of 11%, against a bar of 3.5% and 22% for predicting no change", "least_change_taken_as_resolved": "13%"}, "mean bond length": {"bar": "missed, with an error in a change of 2.7% among films, against a bar of 2% and 22% for predicting no change", "least_change_taken_as_resolved": "4%"}, "mean coordination number": {"bar": "missed, with an error in a change of 13% (15% among films), against a bar of 10% and 69% for predicting no change", "least_change_taken_as_resolved": "17%"}}, "failed": {"Tauc gap, between like materials": "an error in a change of 29%, against a bar of 9% and 24% for predicting no change"}}, "atoms_in_the_cell": {"Ge": 36, "Sb": 28, "Te": 36}, "density_g_per_cm3": 5.63, "youngs_modulus_gpa": null, "mean_coordination": 3.1, "mean_bond_length_angstrom": 2.712, "formation_energy_ev_per_atom": 0.091, "refractive_index": 5.173, "tauc_gap_ev": 0.264, "bulk_modulus_gpa": null, "shear_modulus_gpa": null, "hse06_gap_between_levels_at_gamma_ev": 0.442, "failures": ["It gave no response to a field. As VASP had left it, its gap in r²SCAN is under 0.25 eV, which is too narrow for a finite field."], "structure_from_the_learned_potential": {"cubic_cell_side_angstrom": 14.556, "positions_angstrom": {"Ge": [[2.578, 14.364, 12.22], [3.803, 13.101, 13.909], [9.114, 7.168, 2.804], [10.963, 3.863, 1.032], [7.27, 6.122, 1.499], [1.745, 3.031, 13.847], [13.386, 9.58, 10.202], [0.147, 6.189, 0.647], [5.35, 13.654, 2.93], [7.059, 1.066, 10.92], [1.249, 11.931, 9.293], [1.997, 11.797, 0.369], [3.553, 4.421, 2.871], [13.927, 5.901, 10.889], [7.905, 11.802, 8.64], [0.1, 1.648, 0.692], [13.791, 0.688, 10.263], [12.392, 13.826, 6.83], [2.143, 0.585, 1.861], [2.232, 10.985, 7.28], [5.123, 8.886, 10.023], [12.712, 4.399, 9.261], [5.913, 2.033, 0.109], [1.801, 6.14, 2.584], [10.564, 12.4, 5.772], [12.51, 2.442, 4.685], [8.626, 12.535, 12.495], [0.551, 5.047, 13.013], [2.822, 13.611, 9.938], [7.775, 14.037, 3.071], [13.647, 13.15, 8.921], [11.798, 4.807, 5.67], [12.625, 5.574, 1.893], [4.43, 0.222, 0.977], [2.514, 9.393, 0.16], [6.374, 5.225, 7.694]], "Sb": [[10.482, 1.929, 2.831], [5.3, 1.136, 4.682], [3.854, 11.579, 3.614], [1.143, 2.55, 9.699], [5.942, 10.782, 6.829], [11.5, 2.127, 10.252], [3.93, 12.752, 6.21], [5.301, 7.75, 4.762], [9.384, 8.945, 4.891], [8.912, 8.944, 13.626], [1.529, 7.245, 9.817], [7.094, 2.177, 2.64], [6.815, 10.153, 4.139], [3.218, 4.936, 9.343], [14.386, 11.78, 13.314], [1.207, 10.199, 11.283], [6.67, 7.087, 13.61], [4.495, 9.072, 12.803], [11.389, 0.145, 13.495], [1.333, 12.738, 2.788], [0.917, 6.85, 5.029], [6.071, 5.002, 3.666], [14.426, 10.812, 6.112], [14.545, 0.025, 12.762], [8.163, 3.169, 7.895], [5.798, 11.726, 12.754], [3.86, 8.838, 7.46], [9.524, 12.59, 1.511]], "Te": [[10.052, 10.525, 7.497], [6.201, 1.25, 8.347], [11.002, 1.424, 7.468], [11.902, 11.746, 10.274], [4.013, 4.083, 0.36], [7.405, 10.583, 0.84], [8.642, 4.483, 14.483], [12.712, 6.977, 4.315], [7.712, 9.605, 10.33], [10.837, 5.726, 7.983], [14.255, 3.57, 2.905], [13.662, 8.584, 7.719], [11.077, 11.649, 13.557], [8.317, 13.817, 5.656], [9.225, 13.97, 10.331], [0.016, 8.675, 14.514], [12.178, 14.409, 1.661], [3.441, 2.222, 11.941], [12.093, 7.696, 11.449], [14.467, 3.899, 7.388], [3.704, 7.889, 1.95], [1.0, 9.464, 3.951], [5.72, 6.136, 10.129], [12.268, 3.172, 13.405], [8.394, 3.481, 10.66], [2.583, 0.826, 8.044], [8.506, 0.167, 14.132], [14.006, 0.192, 5.041], [10.863, 7.945, 1.025], [2.691, 2.147, 4.003], [4.021, 4.79, 6.565], [11.114, 10.962, 3.605], [2.766, 6.336, 12.264], [5.065, 12.325, 9.985], [7.334, 7.461, 6.756], [9.554, 4.826, 4.153]]}}, "structure_relaxed_by_dft": {"cubic_cell_side_angstrom": 14.631, "positions_angstrom": {"Ge": [[2.581, 14.465, 12.262], [3.804, 13.114, 13.915], [9.073, 7.222, 2.746], [10.94, 3.733, 0.996], [7.267, 6.065, 1.48], [1.822, 2.988, 13.931], [13.411, 9.57, 10.135], [0.062, 6.124, 0.495], [5.299, 13.716, 2.97], [7.269, 1.359, 10.92], [1.311, 11.992, 9.359], [1.911, 11.841, 0.247], [3.569, 4.423, 2.784], [13.963, 5.914, 10.873], [7.78, 11.549, 8.776], [0.04, 1.638, 0.673], [13.718, 0.62, 10.242], [12.445, 13.866, 6.852], [2.154, 0.527, 1.787], [2.317, 10.942, 7.433], [4.981, 8.502, 10.1], [12.687, 4.463, 9.215], [6.048, 2.007, 0.253], [1.777, 6.115, 2.382], [10.56, 12.371, 5.964], [12.558, 2.337, 4.83], [8.445, 12.854, 12.343], [0.462, 4.922, 12.974], [2.839, 13.724, 9.987], [7.763, 13.953, 3.141], [13.757, 13.172, 8.894], [11.773, 4.95, 5.608], [12.738, 5.337, 1.827], [4.457, 0.162, 0.935], [2.356, 9.421, 0.102], [6.274, 5.216, 7.779]], "Sb": [[10.599, 1.743, 2.788], [5.243, 1.102, 4.743], [3.858, 11.603, 3.633], [0.968, 2.486, 9.748], [5.959, 10.73, 6.839], [11.451, 2.154, 10.196], [3.925, 12.715, 6.268], [5.334, 7.654, 4.747], [9.403, 8.919, 4.926], [8.709, 8.895, 13.65], [1.538, 7.248, 9.841], [7.203, 2.06, 2.822], [6.865, 10.089, 4.153], [2.963, 4.822, 9.248], [14.337, 11.799, 13.255], [1.126, 10.237, 11.292], [6.43, 7.011, 13.739], [4.333, 9.057, 12.812], [11.397, 0.006, 13.507], [1.353, 12.731, 2.705], [0.766, 6.687, 4.828], [6.091, 4.979, 3.662], [14.62, 10.725, 6.169], [14.582, 14.576, 12.705], [8.224, 3.358, 7.802], [5.725, 11.696, 12.632], [3.931, 8.776, 7.557], [9.456, 12.467, 1.448]], "Te": [[9.981, 10.394, 7.61], [6.206, 1.51, 8.454], [10.971, 1.393, 7.432], [12.045, 11.79, 10.277], [4.113, 4.088, 0.27], [7.264, 10.559, 0.806], [8.602, 4.339, 14.548], [12.702, 7.003, 4.002], [7.521, 9.242, 10.272], [10.893, 5.937, 7.952], [14.294, 3.449, 2.888], [13.687, 8.505, 7.67], [10.595, 11.576, 13.317], [8.311, 13.759, 5.753], [9.378, 14.261, 10.295], [14.506, 8.658, 0.008], [12.245, 14.343, 1.583], [3.502, 2.224, 12.006], [12.148, 7.748, 11.492], [14.48, 3.78, 7.414], [3.641, 7.961, 1.84], [1.288, 9.323, 4.112], [5.535, 5.764, 10.292], [12.237, 2.976, 13.433], [8.607, 3.827, 10.544], [2.458, 0.796, 8.058], [8.585, 0.142, 14.27], [14.007, 14.615, 4.94], [10.724, 7.915, 0.818], [2.708, 2.11, 3.92], [3.966, 4.786, 6.57], [11.097, 10.99, 3.766], [2.656, 6.353, 12.35], [5.308, 12.948, 10.023], [7.22, 7.485, 6.881], [9.553, 4.9, 4.088]]}}, "structure_as_vasp_had_left_it": {"cubic_cell_side_angstrom": 14.643, "positions_angstrom": {"Ge": [[2.585, 14.463, 12.275], [3.818, 13.11, 13.928], [9.074, 7.233, 2.745], [10.952, 3.737, 0.995], [7.278, 6.061, 1.47], [1.81, 2.986, 13.941], [13.413, 9.586, 10.147], [0.063, 6.123, 0.496], [5.311, 13.726, 2.973], [7.27, 1.377, 10.94], [1.316, 11.989, 9.365], [1.916, 11.843, 0.249], [3.573, 4.417, 2.788], [13.968, 5.939, 10.885], [7.784, 11.554, 8.796], [0.023, 1.633, 0.672], [13.734, 0.628, 10.267], [12.464, 13.885, 6.866], [2.156, 0.523, 1.779], [2.318, 10.943, 7.428], [4.971, 8.503, 10.098], [12.704, 4.478, 9.226], [6.057, 2.01, 0.246], [1.776, 6.111, 2.392], [10.578, 12.387, 5.975], [12.576, 2.343, 4.838], [8.441, 12.872, 12.356], [0.452, 4.924, 12.98], [2.843, 13.728, 9.993], [7.782, 13.961, 3.154], [13.78, 13.193, 8.909], [11.779, 4.944, 5.618], [12.742, 5.352, 1.829], [4.467, 0.156, 0.931], [2.362, 9.419, 0.105], [6.282, 5.222, 7.776]], "Sb": [[10.6, 1.747, 2.796], [5.247, 1.101, 4.753], [3.864, 11.609, 3.637], [0.982, 2.503, 9.784], [5.967, 10.754, 6.841], [11.461, 2.172, 10.217], [3.92, 12.739, 6.273], [5.354, 7.665, 4.736], [9.417, 8.931, 4.936], [8.715, 8.893, 13.653], [1.529, 7.286, 9.848], [7.206, 2.069, 2.823], [6.881, 10.115, 4.148], [2.935, 4.848, 9.213], [14.339, 11.802, 13.282], [1.124, 10.24, 11.313], [6.437, 6.996, 13.733], [4.334, 9.044, 12.824], [11.399, 14.636, 13.521], [1.35, 12.739, 2.709], [0.77, 6.696, 4.844], [6.109, 4.963, 3.66], [14.625, 10.74, 6.168], [14.596, 14.584, 12.733], [8.246, 3.369, 7.811], [5.735, 11.685, 12.636], [3.946, 8.776, 7.529], [9.475, 12.466, 1.459]], "Te": [[9.996, 10.399, 7.615], [6.21, 1.525, 8.463], [10.987, 1.404, 7.444], [12.052, 11.813, 10.283], [4.106, 4.088, 0.264], [7.267, 10.561, 0.803], [8.615, 4.334, 14.544], [12.712, 7.006, 4.026], [7.52, 9.233, 10.281], [10.904, 5.948, 7.959], [14.308, 3.457, 2.888], [13.705, 8.51, 7.679], [10.596, 11.582, 13.33], [8.323, 13.776, 5.772], [9.388, 14.291, 10.314], [14.521, 8.659, 14.637], [12.252, 14.349, 1.594], [3.491, 2.22, 12.009], [12.137, 7.767, 11.503], [14.505, 3.793, 7.425], [3.644, 7.964, 1.852], [1.28, 9.335, 4.103], [5.516, 5.754, 10.287], [12.268, 2.971, 13.452], [8.615, 3.847, 10.562], [2.449, 0.799, 8.072], [8.587, 0.143, 14.293], [14.031, 14.629, 4.95], [10.737, 7.923, 0.819], [2.704, 2.102, 3.923], [3.98, 4.796, 6.544], [11.119, 11.007, 3.771], [2.657, 6.347, 12.347], [5.327, 12.983, 10.036], [7.232, 7.503, 6.888], [9.556, 4.903, 4.09]]}}, "notes_on_the_results": {"why_null": "Values of youngs_modulus_gpa, bulk_modulus_gpa and shear_modulus_gpa that aren't known to be sound are left out."}, "run_times": ["melt and quench on a learned NEP in LAMMPS, and an anneal on PET-MAD-S 1.6, 6 runs (100 atoms): 1,444 to 1,556 s each on 4 vCPUs (AMD EPYC).", "r²SCAN+rVV10 relaxation in our DFT code, 6 runs (100 atoms): 65 to 104 s each on 8 vCPUs (AMD EPYC).", "r²SCAN optical spectrum and HSE06 levels in our DFT code, 6 runs (100 atoms): 100 to 402 s each on 16 vCPUs (AMD EPYC, Intel Xeon)."]}